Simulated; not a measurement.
{"formula": "NaSmP2S6", "space_group": "P2_1/c", "property": "relaxed structure and ground state", "method": {"name": "PBE", "program": "our DFT code", "in_general": "The crystal is relaxed with density functional theory in our DFT code, a plane-wave PAW code, using PBE, a GGA functional, with spin. DFT starts from a learned potential's guess (PET-MAD or PET-OMat) where that lies near the starting structure, and from the starting structure too where the guess goes far. A few collinear magnetic orders are tried wherever a moment survives, and the relaxation keeps the starting symmetry unless such an order lowers it. All this is at 0 K, for perfectly ordered crystals, without zero-point energy, spin–orbit coupling, a Hubbard U or long-range dispersion forces.", "caveats": ["Sm's empty 4f level may really lie below the conduction band, and narrow the gap.", "Holding 4f in the core can leave false steps in formation energy against La and Lu, which keep it in the valence. We haven't measured them in PBE. A frozen 4f shell overstates the lanthanides' contraction. In our r²SCAN tests against measured cells, insulators' volumes were typically 2% too large with Pr or Nd and 1 to 2% too small with Dy to Tm, against 0.5% too large with Y, La or Lu.", "Our PAW files hold the 4f electrons of Sm in the core, as those of a trivalent ion, so its 4f moments and levels are left out unless a method treats that shell by name."]}, "notes": ["Sm is calculated as trivalent, with its 4f electrons held in the core, so their moment and levels are left out. Its PAW file is pslibrary's, regenerated by Quantum ESPRESSO 7.5's atomic code with an added f projector that was set by agreement with VASP.", "Holding 4f in the core can leave false steps in formation energy against La and Lu, which keep it in the valence. We haven't measured them in PBE. A frozen 4f shell overstates the lanthanides' contraction. In our r²SCAN tests against measured cells, insulators' volumes were typically 2% too large with Pr or Nd and 1 to 2% too small with Dy to Tm, against 0.5% too large with Y, La or Lu. Sm's empty 4f level may really lie below the conduction band, and narrow the gap."], "values": {"volume_Å3_per_atom": 22.98, "density_g_per_cm3": 3.09, "formation_energy_eV_per_atom": -0.931, "band_gap_eV": 2.77, "least_direct_gap_eV": 2.84, "magnetic_order_without_4f_moments": "none"}, "structure": {"cell": {"a": 12.006, "b": 7.419, "c": 11.178, "beta": 112.57}, "sites": [["Na", "4e", 0.1466, 0.11, 0.367], ["Sm", "4e", 0.3491, 0.6097, 0.5866], ["P", "4e", 0.1974, 0.6164, 0.2404], ["P", "4e", 0.3272, 0.1014, 0.7446], ["S", "4e", 0.0955, 0.508, 0.3287], ["S", "4e", 0.1265, 0.7022, 0.0542], ["S", "4e", 0.2227, 0.2055, 0.1246], ["S", "4e", 0.3091, 0.6859, 0.8497], ["S", "4e", 0.4092, 0.1854, 0.9328], ["S", "4e", 0.4508, 0.5232, 0.1856]], "relaxed_in": "PBE", "starting_structure": "a measured one from the Crystallography Open Database", "before_relaxation": {"space_group": "P2_1/c", "cell": {"a": 11.579, "b": 7.299, "c": 11.072, "beta": 111.3}, "sites": [["Na", "4e", 0.1397, 0.109, 0.3791], ["Sm", "4e", 0.3461, 0.6099, 0.5906], ["P", "4e", 0.1927, 0.6145, 0.2493], ["P", "4e", 0.3232, 0.1036, 0.7495], ["S", "4e", 0.0879, 0.5068, 0.3385], ["S", "4e", 0.1191, 0.7004, 0.0651], ["S", "4e", 0.216, 0.2029, 0.1333], ["S", "4e", 0.307, 0.6853, 0.8547], ["S", "4e", 0.407, 0.1877, 0.9356], ["S", "4e", 0.4491, 0.5197, 0.1857]]}}, "measured": ["Measured at an unlisted temperature: a = 11.579 Å, b = 7.299 Å, c = 11.072 Å and β = 111.30° (Goh et al., Journal of Solid State Chemistry 160, 195, 2001; COD 1526110). The relaxed volume is 5.5% larger. In the measured cell, the relaxed fractional coordinates put every atom within 0.18 Å of its measured place."], "notes_on_the_results": {"notes": ["Relaxed NaSmP₂S₆: space group P2_1/c, 40 atoms in the primitive cell, 22.98 Å³ per atom, 3.09 g/cm³", "Neighbours: Na has 7 S at 2.99 to 3.32 Å [1 more S at 3.77 Å]. Sm has 9 S at 2.91 to 3.38 Å. P1 and P2 have 3 S at 2.01 to 2.06 Å and 1 P at 2.23 Å. S1 has 1 P at 2.01 Å, 2 Na at 2.99 and 3.01 Å and 1 Sm at 3.38 Å. S2 has 1 P at 2.02 Å, 1 Sm at 2.91 Å and 1 Na at 3.19 Å. S3 has 1 P at 2.03 Å, 1 Sm at 2.91 Å and 2 Na at 3.00 and 3.25 Å. S4 and S5 have 1 P at 2.05 Å, 2 Sm at 2.93 to 3.21 Å and 1 Na at 2.99 to 3.32 Å. S6 has 1 P at 2.06 Å and 2 Sm at 2.92 and 3.02 Å. The shortest Sm–P distance is 3.58 Å and Na–P 3.67 Å.", "Formation energy: −0.931 eV per atom, from bcc Na (space group Im-3m), rhombohedral Sm (space group R-3m), black P (space group Cmce; measured enthalpies usually start from red P or else from white P, which lies higher) and orthorhombic S₈ (space group Fddd).", "Magnetism: no moments survive from a start with parallel spins. Sm's 4f moment is left out, since its 4f electrons are held in the core.", "Band gap (PBE): 2.77 eV, indirect, from a point near k = (0.31, 0.31, −0.4) to Γ. The least direct gap is 2.84 eV, at Γ. Here k is in the reciprocal axes of the conventional cell."]}, "run_times": {"this_calculation": ["The learned potential PET-OMat, first guess at the structure, which DFT may not use (40 atoms): 16 s on 4 vCPUs (AMD EPYC).", "Our DFT code, PBE single point, 2 runs (40 atoms): 16 s (48 k-points) and 19 s (12 k-points, spin-polarised) on 16 vCPUs (Intel Xeon).", "Our DFT code, PBE relaxation (40 atoms, 12 k-points, 11 steps): 2.2 min on 16 vCPUs (Intel Xeon).", "Our DFT code, PBE single point with band energies, 3 runs (40 atoms, 12 k-points): from 27 s (bands at 32 k-points) to 68 s (bands at 50 k-points) on 16 vCPUs (Intel Xeon), summing to 2.6 min.", "Together these used 89 vCPU-minutes."]}}